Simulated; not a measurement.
{"formula": "HoNiAl", "space_group": "P-62m", "property": "surface energy and work function", "of": {"face": "(1 1 -2 1)", "terminations": ["2 Ni, with 2 Ho at 0.21 Å beneath it as cut", "NiAl, with Ho at 0.46 Å beneath it as cut"]}, "method": {"name": "r²SCAN on a slab", "program": "our DFT code", "known_error": "In our r²SCAN tests, work functions were 0.2 eV too low on average and up to 0.7 (37 faces of 16 crystals), and five elements' mean surface energies within 21% of measurement; compounds' are untested."}, "notes": ["The slab has no spin, so any moment that Ni would take up at the face is left out.", "The surface stress is rough: in our test on one face of a metal, it went from 0.8 to 1.9 N/m with the mesh and the thickness.", "The cut breaks 14.5 Ho–Al (3.06 to 3.16 Å), 11.3 Ho–Ni (2.82 to 2.91 Å), 8.1 Ni–Al (2.50 to 2.72 Å), 6.5 Ho–Ho (3.62 Å) and 3.2 Al–Al (2.84 Å) bonds per nm², for the two new faces together.", "The slab's two sides differ, so its energy and stress are their means, and any pair of numbers is in the order of the terminations.", "The slab is bare and stoichiometric. A learned potential (PET-OMat) chose its cut and starting positions, from which r²SCAN relaxed it, with its middle held. A reconstruction may have been missed, and no other thickness was tried.", "The remaining notes are on the crystal's structure and ground state.", "A real form can lie above another if it is made at high pressure or temperature. DFT can also misrank two forms, as r²SCAN puts rutile above anatase, and hcp Co above bcc.", "Ho is calculated as trivalent, with its 4f electrons held in the core, so their moment and levels are left out. Its PAW file is pslibrary's, regenerated with an added f projector that was set by agreement with VASP."], "caution": "The crystal's structure or ground state is in some doubt; see the notes after the results.", "values": {"mean_surface_energy_J_per_m2": 1.45, "work_function_eV": [3.46, 4.06], "mean_tensile_surface_stress_averaged_over_directions_N_per_m": 1.0, "outer_atoms_move_out_from_slab_middle_A": [{"Ni": -0.29}, {"Ni": -0.3, "Al": -0.14}]}, "structure": {"cell": {"a": 6.956, "c": 3.787}, "sites": [["Ho", "3f", 0.4181, 0, 0], ["Ni", "1a", 0, 0, 0], ["Ni", "2d", "1/3", "2/3", 0.5], ["Al", "3g", 0.7645, 0, 0.5]], "relaxed_in": "r²SCAN", "starting_structure": "a calculated one from the Materials Project", "slab": {"atoms": 45, "thickness_A": 12.8, "surface_cell": {"a": 7.92, "b": 7.92, "gamma": 99.0}}}, "ground_state": {"method": "r²SCAN", "program": "our DFT code", "energy_above_hull_meV_per_atom": 7, "magnetic_order_without_4f_moments": "none"}, "notes_on_the_results": {"notes": ["The remaining notes are on the crystal's structure and ground state.", "The crystal lies 7 meV per atom above another structure of this formula, one built by analogy with a form of HoNiGa, in space group Pnma."]}, "run_times": {"this_property": ["The learned potential PET-OMat, first guess at the structure, which DFT may not use (9 atoms): 10 s on 4 vCPUs (AMD EPYC).", "The learned potential PET-OMat, screening and relaxations of candidate slabs, 3 runs (at most 112 atoms): from 23 s (1 face) to 3.2 min (10 faces) on 16 vCPUs, summing to 4.2 min.", "Our DFT code, r²SCAN relaxation in a fixed cell (45 atoms, 25 k-points, cell with vacuum, 5 steps): 64 s on 16 vCPUs (AMD EPYC).", "Our DFT code, r²SCAN single point, 3 runs: from 57 s (9 atoms, 1,320 k-points) to 9.8 min (45 atoms, 49 k-points, cell with vacuum) on 4 vCPUs, summing to 13 min.", "Our DFT code, r²SCAN relaxation in a fixed cell, 2 runs (27 atoms, cell with vacuum): 25 s (36 k-points, 5 steps) and 54 s (60 k-points, 6 steps) on 16 vCPUs (AMD EPYC).", "Our DFT code, r²SCAN single point, 2 runs (27 atoms, cell with vacuum): 31 s (64 k-points) and 46 s (120 k-points) on 16 vCPUs (AMD EPYC).", "Our DFT code, r²SCAN single point (9 atoms, 1,152 k-points): 33 s on 4 vCPUs (AMD EPYC).", "Together these used 3.1 vCPU-hours.", "These runs were for 3 cuts of its faces together."]}}